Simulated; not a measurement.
{"pair": "Cs–Re", "atomic_numbers": [55, 75], "series": ["Short-range repulsion between Cs and another atom", "Short-range repulsion between Re and another atom"], "about": "The energy of two neutral atoms as they're pushed together, over that of the separate atoms in the same method. It sets how an ion scatters and slows in plasma etching, sputtering and implantation. Each value is that of the lowest electronic state found with the nuclei at rest. A real collision can be too fast to stay in that state, and can eject electrons, and in a solid the neighbours change the last few eV.", "method": "All-electron calculations in PySCF, spin-unrestricted, with scalar relativity (spin-free X2C), Gaussian nuclei, density fitting and no spin–orbit coupling. The basis is Dyall's uncontracted all-electron triple-zeta one, to which we added even-tempered diffuse functions, and d and f functions in its gaps. It has no counterpoise correction. Of the functionals, r²SCAN is the main one, and only ωB97M-V has a term for dispersion.", "search": "At each distance r²SCAN searched the spins and the numbers of filled σ, π, δ and φ orbitals, in the like double-zeta basis, with real orbitals and the symmetry C2v. It moved one electron at a time, tried the neighbouring distances' configurations and orbitals, and tried opposite spins on the two atoms. The other methods ranked up to twelve of its configurations within 2 eV of its lowest, in that basis. Its own lowest few and each of theirs were then run in the triple-zeta basis, where each method gives its lowest. They all start from r²SCAN's orbitals, so they can miss a state that it puts higher or lacks, as where Hartree–Fock would part the two spins further, or slide into another of the same symmetry. No solution's stability was tested, so one may be a saddle point, and too high. For each free atom, up to eight within 2 eV were run in every method. A d-block atom was also run from every high-spin filling of its s and d orbitals, and of their hybrids. Under about 100 eV, Hartree–Fock then made a like search of its own for the pair, and gives the lower of its two results. MP2 and CCSD(T) weren't run on that search's states.", "correlated_methods": "CCSD(T) is unrestricted MP2 in the triple-zeta basis, plus the difference between CCSD(T) and MP2 in the double-zeta one, without its highest empty orbitals. For the pair it's the lowest over the configurations that are lowest in r²SCAN, ωB97M-V or MP2. A run with an amplitude over 0.6 has broken down, and isn't counted, for the pair or for an atom. CCSD(T) also needs the same Hartree–Fock determinant in both bases. So under 100 eV it isn't given where a jump in the difference between their MP2 correlation energies suggests otherwise, as at about 0.2% of points. MP2 and CCSD(T) correlate the outer 16 of the 130 electrons, and are given only at distances where a gap still lies between those and the rest. In MP2 tests of four heavy pairs that freeze shallow shells, that raised the repulsion by up to 4% at 20 to 110 eV, and by up to 16% at a few eV.", "formulas": "ZBL, Kr–C and Molière aren't calculations of this pair. They're the general screened Coulomb formulas that simulators of sputtering and implantation use, with the last two on Firsov's screening length, as in SDTrimSP's manual (Mutzke et al., report IPP 2019-02).", "numerical_checks": "A sample of 89 pairs was searched again, about twice as widely. Atoms with open d shells are the hardest to search, and there is one such atom in 39 of those pairs, and two in 14. Of the sample's 1845 distances, the second search was over 0.05 eV lower at 5 (at worst by 0.08 eV, for Mg–La at 2.2 Å, or 4% of its energy of 2.11 eV), and the first at 4 (at worst by 0.12 eV, for Br–Zr at 2 Å, or 7.1% of its energy of -1.67 eV). At 24 test geometries of 12 pairs, a much finer grid, exact integrals on the same density, and dropping fewer nearly dependent functions each moved r²SCAN's repulsion by at most 0.004 eV, and at most 0.7%.", "lab_check": "This sort of pair hasn't been checked against measurements, which we have only for pairs of noble gases. Pairs of noble gases missed our check against 26 curves of 14 pairs, which were fitted to the scattering of fast beams between 1954 and 1974, and mostly come from one review (Leonas, Sov. Phys. Usp. 15, 266 (1973)). At the middles of those curves, from 0.4 to 78 eV, r²SCAN's closest approach is off by a mean 5.4% (the mark was 5%, the signed mean is +3.7% and the worst 13%), CCSD(T)'s by 5.4% and the ZBL formula's by 9.7%. In its changes between pairs, of a mean 0.61 Å, r²SCAN is off by 21% (the mark was a third), with the right sign in 219 of the 222 over 0.1 Å.", "doubts": ["All the methods lack spin–orbit coupling, which is strong in Re. In rough tests of six pairs with W, Pt, Pb or Bi (smeared r²SCAN without spin, in the double-zeta basis), it raised the repulsion by 8 to 48% at 2 to 5 eV, and moved it by up to 5% near 35 eV, and by at most 0.6% over 200 eV. So the last few eV are probably too low, and the free atom's spin needn't be the real one's.", "Some of these results are doubtful; see the notes after them."], "free_atoms_in_r²SCAN": {"Cs": {"spin": 1, "highest_filled_level_eV": -2.32}, "Re": {"spin": 5, "highest_filled_level_eV": -4.91}}, "energies_eV": [{"distance_Å": 0.4, "r²SCAN": 8702.1, "LDA": 8680.5, "PBE0": 8697.0, "ωB97M-V": 8701.9, "Hartree–Fock": 8712.3, "ZBL": 9773.0, "Kr–C": 8458.0, "Molière": 10287.2}, {"distance_Å": 0.45, "r²SCAN": 6031.3, "LDA": 6013.7, "PBE0": 6028.1, "ωB97M-V": 6032.2, "Hartree–Fock": 6042.9, "ZBL": 6875.9, "Kr–C": 5871.9, "Molière": 7417.5}, {"distance_Å": 0.5, "r²SCAN": 4331.1, "LDA": 4316.1, "PBE0": 4329.2, "ωB97M-V": 4332.8, "Hartree–Fock": 4344.5, "MP2": 4338.7, "CCSD(T)": 4339.6, "ZBL": 4949.0, "Kr–C": 4169.6, "Molière": 5428.3}, {"distance_Å": 0.6, "r²SCAN": 2398.3, "LDA": 2386.7, "PBE0": 2398.0, "ωB97M-V": 2401.1, "Hartree–Fock": 2414.8, "MP2": 2409.1, "CCSD(T)": 2409.8, "ZBL": 2702.9, "Kr–C": 2217.5, "Molière": 3001.1}, {"distance_Å": 0.7, "r²SCAN": 1382.8, "LDA": 1373.4, "PBE0": 1383.5, "ωB97M-V": 1385.9, "Hartree–Fock": 1400.0, "MP2": 1392.8, "CCSD(T)": 1394.7, "ZBL": 1556.4, "Kr–C": 1243.5, "Molière": 1709.6}, {"distance_Å": 0.8, "r²SCAN": 822.0, "LDA": 814.0, "PBE0": 822.8, "ωB97M-V": 824.3, "Hartree–Fock": 838.3, "MP2": 829.3, "CCSD(T)": 831.3, "ZBL": 932.5, "Kr–C": 723.9, "Molière": 994.6}, {"distance_Å": 0.9, "r²SCAN": 510.1, "LDA": 503.5, "PBE0": 510.9, "ωB97M-V": 512.1, "Hartree–Fock": 524.2, "MP2": 516.3, "CCSD(T)": 518.0, "ZBL": 576.7, "Kr–C": 432.8, "Molière": 587.9}, {"distance_Å": 1.0, "r²SCAN": 325.0, "LDA": 319.4, "PBE0": 325.7, "ωB97M-V": 326.6, "Hartree–Fock": 337.3, "MP2": 330.0, "CCSD(T)": 331.5, "ZBL": 366.5, "Kr–C": 263.9, "Molière": 351.9}, {"distance_Å": 1.1, "r²SCAN": 210.2, "LDA": 205.5, "PBE0": 210.7, "ωB97M-V": 211.6, "Hartree–Fock": 220.8, "MP2": 213.9, "CCSD(T)": 215.3, "ZBL": 238.4, "Kr–C": 163.2, "Molière": 212.8}, {"distance_Å": 1.2, "r²SCAN": 138.6, "LDA": 134.7, "PBE0": 139.2, "ωB97M-V": 140.0, "Hartree–Fock": 148.0, "MP2": 141.5, "CCSD(T)": 142.7, "ZBL": 158.5, "Kr–C": 102.1, "Molière": 129.7}, {"distance_Å": 1.3, "r²SCAN": 91.32, "LDA": 87.93, "PBE0": 91.8, "ωB97M-V": 92.79, "Hartree–Fock": 99.87, "MP2": 93.5, "CCSD(T)": 94.69, "ZBL": 107.4, "Kr–C": 64.39, "Molière": 79.63}, {"distance_Å": 1.4, "r²SCAN": 60.33, "LDA": 57.43, "PBE0": 60.74, "ωB97M-V": 61.62, "Hartree–Fock": 67.91, "MP2": 61.87, "CCSD(T)": 62.98, "ZBL": 74.06, "Kr–C": 40.9, "Molière": 49.17}, {"distance_Å": 1.5, "r²SCAN": 40.1, "LDA": 37.6, "PBE0": 40.43, "ωB97M-V": 41.13, "Hartree–Fock": 46.69, "MP2": 41.21, "CCSD(T)": 42.24, "ZBL": 51.88, "Kr–C": 26.13, "Molière": 30.52}, {"distance_Å": 1.6, "r²SCAN": 26.41, "LDA": 24.26, "PBE0": 26.72, "ωB97M-V": 27.27, "Hartree–Fock": 32.45, "MP2": 27.28, "CCSD(T)": 28.2, "ZBL": 36.86, "Kr–C": 16.78, "Molière": 19.03}, {"distance_Å": 1.8, "r²SCAN": 11.03, "LDA": 9.174, "PBE0": 11.22, "ωB97M-V": 11.67, "Hartree–Fock": 16.26, "MP2": 11.5, "CCSD(T)": 12.27, "ZBL": 19.28, "Kr–C": 6.998, "Molière": 7.482}, {"distance_Å": 2.0, "r²SCAN": 4.464, "LDA": 2.899, "PBE0": 4.662, "ωB97M-V": 5.031, "Hartree–Fock": 8.772, "MP2": 5.059, "CCSD(T)": 5.462, "ZBL": 10.48, "Kr–C": 2.957, "Molière": 2.978}, {"distance_Å": 2.2, "r²SCAN": 1.97, "LDA": 0.646, "PBE0": 2.173, "ωB97M-V": 2.463, "Hartree–Fock": 5.316, "MP2": 2.629, "CCSD(T)": 2.795, "ZBL": 5.861, "Kr–C": 1.262, "Molière": 1.198}, {"distance_Å": 2.4, "r²SCAN": 0.655, "LDA": -0.256, "PBE0": 0.87, "ωB97M-V": 1.156, "Hartree–Fock": 3.592, "MP2": 1.454, "CCSD(T)": 1.414, "ZBL": 3.347, "Kr–C": 0.543, "Molière": 0.486}, {"distance_Å": 2.6, "r²SCAN": -0.022, "LDA": -0.75, "PBE0": 0.211, "ωB97M-V": 0.448, "Hartree–Fock": 2.58, "MP2": 1.04, "CCSD(T)": 0.785, "ZBL": 1.941, "Kr–C": 0.235, "Molière": 0.198}, {"distance_Å": 2.8, "r²SCAN": -0.407, "LDA": -0.997, "PBE0": -0.164, "ωB97M-V": 0.054, "Hartree–Fock": 1.782, "MP2": 0.614, "CCSD(T)": 0.373, "ZBL": 1.139, "Kr–C": 0.103, "Molière": 0.081}, {"distance_Å": 3.0, "r²SCAN": -0.6, "LDA": -1.087, "PBE0": -0.353, "ωB97M-V": -0.143, "Hartree–Fock": 1.19, "MP2": 0.594, "CCSD(T)": 0.125, "ZBL": 0.674, "Kr–C": 0.045, "Molière": 0.034}], "closest_approach": {"about": "The turning point of a head-on collision with that energy in the centre-of-mass frame, by interpolating each method's energies.", "values": [{"energy_eV": 1, "distance_Å": {"r²SCAN": 2.333, "LDA": 2.153, "PBE0": 2.373, "ωB97M-V": 2.435, "MP2": 2.617, "CCSD(T)": 2.52, "ZBL": 2.849, "Kr–C": 2.255, "Molière": 2.24}, "formulas'_errors_in_%_of_r²SCAN's_distance": {"ZBL": 22.1, "Kr–C": -3.4, "Molière": -4.0}, "of_the_methods_but_Hartree–Fock": {"spread_in_%_of_r²SCAN's_distance": 19.9, "against_ZBL": "all stop the atoms closer together"}}, {"energy_eV": 3, "distance_Å": {"r²SCAN": 2.099, "LDA": 1.994, "PBE0": 2.116, "ωB97M-V": 2.144, "Hartree–Fock": 2.509, "MP2": 2.158, "CCSD(T)": 2.179, "ZBL": 2.44, "Kr–C": 1.997, "Molière": 1.998}, "formulas'_errors_in_%_of_r²SCAN's_distance": {"ZBL": 16.3, "Kr–C": -4.9, "Molière": -4.8}, "of_the_methods_but_Hartree–Fock": {"spread_in_%_of_r²SCAN's_distance": 8.8, "against_ZBL": "all stop the atoms closer together"}}, {"energy_eV": 10, "distance_Å": {"r²SCAN": 1.822, "LDA": 1.783, "PBE0": 1.826, "ωB97M-V": 1.836, "Hartree–Fock": 1.954, "MP2": 1.833, "CCSD(T)": 1.849, "ZBL": 2.016, "Kr–C": 1.718, "Molière": 1.738}, "formulas'_errors_in_%_of_r²SCAN's_distance": {"ZBL": 10.6, "Kr–C": -5.7, "Molière": -4.6}, "of_the_methods_but_Hartree–Fock": {"spread_in_%_of_r²SCAN's_distance": 3.6, "against_ZBL": "all stop the atoms closer together"}}, {"energy_eV": 30, "distance_Å": {"r²SCAN": 1.57, "LDA": 1.552, "PBE0": 1.572, "ωB97M-V": 1.577, "Hartree–Fock": 1.622, "MP2": 1.577, "CCSD(T)": 1.585, "ZBL": 1.662, "Kr–C": 1.469, "Molière": 1.504}, "formulas'_errors_in_%_of_r²SCAN's_distance": {"ZBL": 5.9, "Kr–C": -6.4, "Molière": -4.2}, "of_the_methods_but_Hartree–Fock": {"spread_in_%_of_r²SCAN's_distance": 2.1, "against_ZBL": "all stop the atoms closer together"}}, {"energy_eV": 100, "distance_Å": {"r²SCAN": 1.278, "LDA": 1.27, "PBE0": 1.279, "ωB97M-V": 1.282, "Hartree–Fock": 1.3, "MP2": 1.284, "CCSD(T)": 1.287, "ZBL": 1.319, "Kr–C": 1.204, "Molière": 1.253}, "formulas'_errors_in_%_of_r²SCAN's_distance": {"ZBL": 3.2, "Kr–C": -5.8, "Molière": -2.0}, "of_the_methods_but_Hartree–Fock": {"spread_in_%_of_r²SCAN's_distance": 1.3, "against_ZBL": "all stop the atoms closer together"}}, {"energy_eV": 300, "distance_Å": {"r²SCAN": 1.018, "LDA": 1.014, "PBE0": 1.019, "ωB97M-V": 1.019, "Hartree–Fock": 1.027, "MP2": 1.022, "CCSD(T)": 1.023, "ZBL": 1.046, "Kr–C": 0.974, "Molière": 1.032}, "formulas'_errors_in_%_of_r²SCAN's_distance": {"ZBL": 2.7, "Kr–C": -4.4, "Molière": 1.3}, "of_the_methods_but_Hartree–Fock": {"spread_in_%_of_r²SCAN's_distance": 0.9, "against_ZBL": "all stop the atoms closer together"}}, {"energy_eV": 1000, "distance_Å": {"r²SCAN": 0.761, "LDA": 0.76, "PBE0": 0.762, "ωB97M-V": 0.762, "Hartree–Fock": 0.765, "MP2": 0.763, "CCSD(T)": 0.763, "ZBL": 0.786, "Kr–C": 0.74, "Molière": 0.799}, "formulas'_errors_in_%_of_r²SCAN's_distance": {"ZBL": 3.2, "Kr–C": -2.9, "Molière": 4.9}, "of_the_methods_but_Hartree–Fock": {"spread_in_%_of_r²SCAN's_distance": 0.5, "against_ZBL": "all stop the atoms closer together"}}, {"energy_eV": 3000, "distance_Å": {"r²SCAN": 0.561, "LDA": 0.56, "PBE0": 0.561, "ωB97M-V": 0.561, "Hartree–Fock": 0.562, "MP2": 0.562, "CCSD(T)": 0.562, "ZBL": 0.582, "Kr–C": 0.551, "Molière": 0.6}, "formulas'_errors_in_%_of_r²SCAN's_distance": {"ZBL": 3.8, "Kr–C": -1.8, "Molière": 7.0}, "of_the_methods_but_Hartree–Fock": {"spread_in_%_of_r²SCAN's_distance": 0.3, "against_ZBL": "all stop the atoms closer together"}}]}, "momentum_transfer_cross_section": {"about": "The classical scattering integral of 1 − cos θ over the impact area, at that energy in the centre-of-mass frame, by our own quadrature. A calculated curve counts only where it's positive, so the pair's attraction is left out. The nuclear stopping is the energy that the moving atom loses to one at rest, integrated over the impact area, and so is that area times half its loss in a head-on collision. It's for the elements' mean masses, and leaves out electronic stopping.", "values": [{"energy_eV": 100, "area_Å²": {"r²SCAN": 5.83, "LDA": 5.76, "PBE0": 5.84, "ωB97M-V": 5.86, "CCSD(T)": 5.9, "ZBL": 6.26, "Kr–C": 5.13, "Molière": 5.48}, "formulas'_errors_in_%_of_r²SCAN's_area": {"ZBL": 7.3, "Kr–C": -12.1, "Molière": -5.9}, "nuclear_stopping": {"Cs on Re": {"energy_in_the_laboratory_eV": 171, "eV_Å²": {"r²SCAN": 486.0, "ZBL": 521.0}}, "Re on Cs": {"energy_in_the_laboratory_eV": 240, "eV_Å²": {"r²SCAN": 680.0, "ZBL": 730.0}}}}, {"energy_eV": 300, "area_Å²": {"r²SCAN": 3.81, "LDA": 3.78, "PBE0": 3.81, "ωB97M-V": 3.82, "CCSD(T)": 3.84, "ZBL": 4.0, "Kr–C": 3.43, "Molière": 3.8}, "formulas'_errors_in_%_of_r²SCAN's_area": {"ZBL": 5.0, "Kr–C": -9.9, "Molière": -0.3}, "nuclear_stopping": {"Cs on Re": {"energy_in_the_laboratory_eV": 514, "eV_Å²": {"r²SCAN": 952.0, "ZBL": 999.0}}, "Re on Cs": {"energy_in_the_laboratory_eV": 720, "eV_Å²": {"r²SCAN": 1330.0, "ZBL": 1400.0}}}}, {"energy_eV": 1000, "area_Å²": {"r²SCAN": 2.19, "LDA": 2.18, "PBE0": 2.19, "ωB97M-V": 2.19, "CCSD(T)": 2.21, "ZBL": 2.32, "Kr–C": 2.05, "Molière": 2.36}, "formulas'_errors_in_%_of_r²SCAN's_area": {"ZBL": 5.8, "Kr–C": -6.6, "Molière": 7.6}, "nuclear_stopping": {"Cs on Re": {"energy_in_the_laboratory_eV": 1714, "eV_Å²": {"r²SCAN": 1830.0, "ZBL": 1930.0}}, "Re on Cs": {"energy_in_the_laboratory_eV": 2401, "eV_Å²": {"r²SCAN": 2560.0, "ZBL": 2710.0}}}}, {"energy_eV": 3000, "area_Å²": {"r²SCAN": 1.23, "LDA": 1.23, "PBE0": 1.23, "ωB97M-V": 1.23, "CCSD(T)": 1.24, "ZBL": 1.32, "Kr–C": 1.18, "Molière": 1.39}, "formulas'_errors_in_%_of_r²SCAN's_area": {"ZBL": 6.8, "Kr–C": -4.6, "Molière": 12.9}, "nuclear_stopping": {"Cs on Re": {"energy_in_the_laboratory_eV": 5141, "eV_Å²": {"r²SCAN": 3080.0, "ZBL": 3290.0}}, "Re on Cs": {"energy_in_the_laboratory_eV": 7203, "eV_Å²": {"r²SCAN": 4320.0, "ZBL": 4610.0}}}}]}, "electronic_states": {"about": "In r²SCAN. The screening is the energy as a share of the bare nuclei's repulsion. The spin is the excess of electrons with one spin over those with the other, or 2S. Where S² is well over S(S + 1), the determinant mixes several spin states, and its spin needn't be the true ground state's. Other methods' spins are given where their lowest configuration's differs. A dipole is positive if the second atom's end is. The next configuration's energy is over the lowest's, and is given only where one that was run lies within 1 eV. It has to differ in its numbers of σ, π, δ or φ electrons, or of doubly filled orbitals.", "values": [{"distance_Å": 0.4, "screening": 0.0586, "electrons": "46 σ, 52 π, 24 δ, 8 φ", "spin": 0, "S²": 0.0, "highest_filled_level_eV": -3.6, "dipole_D": 0.45, "next_configuration_eV": 0.15, "starts_tried": 7}, {"distance_Å": 0.45, "screening": 0.0457, "electrons": "46 σ, 52 π, 24 δ, 8 φ", "spin": 0, "S²": 0.0, "highest_filled_level_eV": -5.74, "dipole_D": 0.15, "starts_tried": 7}, {"distance_Å": 0.5, "screening": 0.0365, "electrons": "46 σ, 52 π, 24 δ, 8 φ", "spin": 0, "S²": 0.0, "highest_filled_level_eV": -5.81, "dipole_D": -0.18, "starts_tried": 10}, {"distance_Å": 0.6, "screening": 0.0242, "electrons": "46 σ, 53 π, 24 δ, 7 φ", "S²": 2.02, "highest_filled_level_eV": -2.51, "dipole_D": -4.23, "next_configuration_eV": 0.02, "starts_tried": 24}, {"distance_Å": 0.7, "screening": 0.0163, "electrons": "46 σ, 54 π, 25 δ, 5 φ", "S²": 3.04, "highest_filled_level_eV": -3.21, "dipole_D": -4.22, "spin_in_other_methods": {"LDA": 0, "MP2": 0}, "next_configuration_eV": 0.75, "starts_tried": 21}, {"distance_Å": 0.8, "screening": 0.0111, "electrons": "46 σ, 56 π, 24 δ, 4 φ", "spin": 0, "S²": 0.0, "highest_filled_level_eV": -4.46, "dipole_D": -5.65, "starts_tried": 9}, {"distance_Å": 0.9, "screening": 0.00773, "electrons": "46 σ, 56 π, 24 δ, 4 φ", "spin": 0, "S²": 0.0, "highest_filled_level_eV": -4.91, "dipole_D": -5.35, "starts_tried": 6}, {"distance_Å": 1.0, "screening": 0.00547, "electrons": "46 σ, 56 π, 24 δ, 4 φ", "spin": 0, "S²": 0.0, "highest_filled_level_eV": -4.93, "dipole_D": -4.07, "starts_tried": 6}, {"distance_Å": 1.1, "screening": 0.00389, "electrons": "46 σ, 56 π, 24 δ, 4 φ", "spin": 0, "S²": 0.0, "highest_filled_level_eV": -4.92, "dipole_D": -2.61, "starts_tried": 9}, {"distance_Å": 1.2, "screening": 0.0028, "electrons": "47 σ, 55 π, 24 δ, 4 φ", "S²": 2.01, "highest_filled_level_eV": -4.52, "dipole_D": -1.59, "spin_in_other_methods": {"ωB97M-V": 0, "Hartree–Fock": 0, "MP2": 0, "CCSD(T)": 0}, "next_configuration_eV": 0.24, "starts_tried": 17}, {"distance_Å": 1.3, "screening": 0.002, "electrons": "48 σ, 54 π, 24 δ, 4 φ", "S²": 2.01, "highest_filled_level_eV": -5.04, "dipole_D": -0.78, "next_configuration_eV": 0.94, "starts_tried": 17}, {"distance_Å": 1.4, "screening": 0.00142, "electrons": "48 σ, 54 π, 24 δ, 4 φ", "S²": 2.01, "highest_filled_level_eV": -4.37, "dipole_D": -0.75, "next_configuration_eV": 0.55, "starts_tried": 19}, {"distance_Å": 1.5, "screening": 0.00101, "electrons": "48 σ, 55 π, 23 δ, 4 φ", "S²": 2.01, "highest_filled_level_eV": -3.97, "dipole_D": -0.38, "next_configuration_eV": 0.03, "starts_tried": 20}, {"distance_Å": 1.6, "screening": 0.000711, "electrons": "48 σ, 55 π, 23 δ, 4 φ", "S²": 2.01, "highest_filled_level_eV": -3.83, "dipole_D": -0.56, "next_configuration_eV": 0.17, "starts_tried": 19}, {"distance_Å": 1.8, "screening": 0.000334, "electrons": "48 σ, 56 π, 22 δ, 4 φ", "spin": 0, "S²": 1.01, "highest_filled_level_eV": -3.99, "dipole_D": -0.95, "next_configuration_eV": 0.4, "starts_tried": 20}, {"screening": 0.00015, "electrons": "48 σ, 56 π, 22 δ, 4 φ", "spin": 0, "S²": 1.01, "highest_filled_level_eV": -3.81, "dipole_D": -2.33, "spin_in_other_methods": {"Hartree–Fock": 4}, "next_configuration_eV": 0.58, "starts_tried": 26}, {"distance_Å": 2.2, "screening": 7.3e-05, "electrons": "49 σ, 55 π, 22 δ, 4 φ", "spin": 4, "S²": 6.05, "highest_filled_level_eV": -3.54, "dipole_D": -5.58, "next_configuration_eV": 0.05, "starts_tried": 28}, {"distance_Å": 2.4, "screening": 2.65e-05, "electrons": "49 σ, 55 π, 22 δ, 4 φ", "spin": 4, "S²": 6.08, "highest_filled_level_eV": -3.27, "dipole_D": -6.27, "next_configuration_eV": 0.36, "starts_tried": 24}, {"distance_Å": 2.6, "screening": -9.65e-07, "electrons": "49 σ, 55 π, 22 δ, 4 φ", "spin": 4, "S²": 6.07, "highest_filled_level_eV": -2.97, "dipole_D": -6.87, "next_configuration_eV": 0.42, "starts_tried": 20}, {"distance_Å": 2.8, "screening": -1.92e-05, "electrons": "49 σ, 55 π, 22 δ, 4 φ", "spin": 4, "S²": 6.08, "highest_filled_level_eV": -2.6, "dipole_D": -7.29, "spin_in_other_methods": {"Hartree–Fock": 6}, "next_configuration_eV": 0.26, "starts_tried": 21}, {"distance_Å": 3.0, "screening": -3.03e-05, "electrons": "49 σ, 55 π, 22 δ, 4 φ", "spin": 4, "S²": 6.12, "highest_filled_level_eV": -2.28, "dipole_D": -7.74, "spin_in_other_methods": {"Hartree–Fock": 6}, "next_configuration_eV": 0.19, "starts_tried": 22}]}, "convergence_with_the_basis": [{"distance_Å": 0.6, "r²SCAN_eV": {"double_zeta": 2439.9, "triple_zeta": 2398.3, "quadruple_zeta": 2385.8}, "triple_over_quadruple_in_%": 0.5}, {"distance_Å": 1.0, "r²SCAN_eV": {"double_zeta": 332.9, "triple_zeta": 325.0, "quadruple_zeta": 322.3}, "triple_over_quadruple_in_%": 0.8}, {"distance_Å": 1.6, "r²SCAN_eV": {"double_zeta": 27.09, "triple_zeta": 26.41, "quadruple_zeta": 26.13}, "triple_over_quadruple_in_%": 1.1}, {"distance_Å": 2.2, "r²SCAN_eV": {"double_zeta": 2.129, "triple_zeta": 1.97, "quadruple_zeta": 1.919}, "triple_over_quadruple_in_%": 2.7}], "against_VASP": {"about": "How close VASP's PAW files can come. These are other runs than those above: r²SCAN without spin and with Fermi smearing of 0.3 eV, for the pair and its atoms, so that both codes treat spin and occupations alike. The values are free energies. VASP had its PBE-made files, a cubic box of 11 Å and the stated cutoff. Its error is against PySCF with all electrons, and includes those of its frozen cores, its overlapping spheres, its cutoff and its box, and that of PySCF's basis. The box's reached 3.5% in tests with Cs, at 3 eV. VASP's error is given as a percentage only where the all-electron repulsion is over 3 eV. A null is a run that didn't converge or finish, as VASP's may not where its spheres overlap far.", "values": [{"distance_Å": 1.1, "all_electrons_eV": 207.4, "VASP_eV": {"Cs_sv and Re at 400 eV": 148.9, "Cs_sv and Re_pv at 400 eV": 197.8, "Cs_sv_GW and Re_sv_GW at 900 eV": 228.0}, "error_in_%": {"Cs_sv and Re at 400 eV": -28.2, "Cs_sv and Re_pv at 400 eV": -4.6, "Cs_sv_GW and Re_sv_GW at 900 eV": 9.9}}, {"distance_Å": 1.2, "all_electrons_eV": 135.6, "VASP_eV": {"Cs_sv and Re at 400 eV": 110.2, "Cs_sv and Re_pv at 400 eV": 137.8, "Cs_sv_GW and Re_sv_GW at 900 eV": 158.5}, "error_in_%": {"Cs_sv and Re at 400 eV": -18.7, "Cs_sv and Re_pv at 400 eV": 1.6, "Cs_sv_GW and Re_sv_GW at 900 eV": 16.9}}, {"distance_Å": 1.3, "all_electrons_eV": 88.5, "VASP_eV": {"Cs_sv and Re at 400 eV": 80.16, "Cs_sv and Re_pv at 400 eV": 94.99, "Cs_sv_GW and Re_sv_GW at 900 eV": 107.3}, "error_in_%": {"Cs_sv and Re at 400 eV": -9.4, "Cs_sv and Re_pv at 400 eV": 7.3, "Cs_sv_GW and Re_sv_GW at 900 eV": 21.3}}, {"distance_Å": 1.4, "all_electrons_eV": 57.44, "VASP_eV": {"Cs_sv and Re at 400 eV": 57.14, "Cs_sv and Re_pv at 400 eV": 64.57, "Cs_sv_GW and Re_sv_GW at 900 eV": 70.3}, "error_in_%": {"Cs_sv and Re at 400 eV": -0.5, "Cs_sv and Re_pv at 400 eV": 12.4, "Cs_sv_GW and Re_sv_GW at 900 eV": 22.4}}, {"distance_Å": 1.5, "all_electrons_eV": 37.0, "VASP_eV": {"Cs_sv and Re at 400 eV": 39.64, "Cs_sv and Re_pv at 400 eV": 43.01, "Cs_sv_GW and Re_sv_GW at 900 eV": 44.56}, "error_in_%": {"Cs_sv and Re at 400 eV": 7.1, "Cs_sv and Re_pv at 400 eV": 16.3, "Cs_sv_GW and Re_sv_GW at 900 eV": 20.4}}, {"distance_Å": 1.6, "all_electrons_eV": 23.41, "VASP_eV": {"Cs_sv and Re at 400 eV": 26.59, "Cs_sv and Re_pv at 400 eV": 27.88, "Cs_sv_GW and Re_sv_GW at 900 eV": 27.33}, "error_in_%": {"Cs_sv and Re at 400 eV": 13.6, "Cs_sv and Re_pv at 400 eV": 19.1, "Cs_sv_GW and Re_sv_GW at 900 eV": 16.7}}, {"distance_Å": 1.8, "all_electrons_eV": 8.351, "VASP_eV": {"Cs_sv and Re at 400 eV": 10.47, "Cs_sv and Re_pv at 400 eV": 10.44, "Cs_sv_GW and Re_sv_GW at 900 eV": 9.326}, "error_in_%": {"Cs_sv and Re at 400 eV": 25.4, "Cs_sv and Re_pv at 400 eV": 25.0, "Cs_sv_GW and Re_sv_GW at 900 eV": 11.7}}, {"distance_Å": 2.0, "all_electrons_eV": 1.941, "VASP_eV": {"Cs_sv and Re at 400 eV": 3.031, "Cs_sv and Re_pv at 400 eV": 2.921, "Cs_sv_GW and Re_sv_GW at 900 eV": 2.322}}, {"distance_Å": 2.2, "all_electrons_eV": -0.517, "VASP_eV": {"Cs_sv and Re at 400 eV": 0.044, "Cs_sv and Re_pv at 400 eV": -0.001, "Cs_sv_GW and Re_sv_GW at 900 eV": -0.34}}, {"distance_Å": 2.4, "all_electrons_eV": -1.351, "VASP_eV": {"Cs_sv and Re at 400 eV": -1.05, "Cs_sv and Re_pv at 400 eV": -1.046, "Cs_sv_GW and Re_sv_GW at 900 eV": -1.24}}]}, "notes_on_the_results": {"doubts": ["At 2, 2.2, 2.8, 3 Å a coupled-cluster amplitude is over 0.25, so one determinant describes the pair poorly, and MP2 and CCSD(T) are less sure there."]}, "run_times": ["a free atom's levels in PySCF, in r²SCAN and then Hartree–Fock, to choose its frozen core, 2 runs (1 atoms): 6 to 19 s each on 16 vCPUs (AMD EPYC).", "all-electron runs of a free atom in PySCF: a search of its configurations in r²SCAN, and then LDA, PBE0, ωB97M-V, Hartree–Fock, MP2 and CCSD(T), 2 runs (1 atoms): 43 to 161 s each on 16 vCPUs (AMD EPYC).", "all-electron runs of the pair at each distance in PySCF: a search of its configurations in r²SCAN, and then LDA, PBE0, ωB97M-V, Hartree–Fock, MP2 and CCSD(T) (2 atoms): 9,658 s on 32 vCPUs (AMD EPYC).", "a search of the pair's configurations, in all-electron Hartree–Fock in PySCF (2 atoms): 6,782 s on 32 vCPUs (AMD EPYC).", "all-electron runs of a free atom in PySCF, from each high-spin filling of its s and d orbitals: r²SCAN, LDA, PBE0, ωB97M-V, Hartree–Fock, MP2 and CCSD(T) (1 atoms): 150 s on 16 vCPUs (AMD EPYC).", "all-electron r²SCAN single points without spin in PySCF, of the pair and its atoms (2 atoms): 721 s on 16 vCPUs (AMD EPYC)."]}